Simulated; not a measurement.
{"formula": "CaIr4Bi12", "space_group": "Im-3", "property": "electric field gradients and quadrupole couplings", "method": {"name": "r²SCAN+rVV10", "program": "dft", "known_error": "These runs use's own PAW data, which differ from the ground state's."}, "notes": ["Spin–orbit coupling is left out, which can move the gradients at and beside Ir and Bi. In our tests it moved some heavy elements' by next to nothing, and Bi's in Bi₂Se₃ by over half."], "caution": "Some of these results are doubtful; see the notes after them.", "structure": {"cell": {"a": 9.752}, "sites": [["Ca", "2a", 0, 0, 0], ["Ir", "8c", 0.25, 0.25, 0.25], ["Bi", "24g", 0, 0.1574, 0.335]], "relaxed_in": "r²SCAN+rVV10", "starting_structure": "a calculated one from the Alexandria database"}, "values": {"sites": {"Ca": {"Vzz_1e21_V_per_m2": 0.0}, "Ir": {"Vzz_1e21_V_per_m2": 1.08, "asymmetry": 0.0, "isotope": "191Ir", "quadrupole_coupling_size_MHz": 21.3, "highest_NQR_line_MHz": 10.6}, "Bi": {"Vzz_1e21_V_per_m2": -31.1, "asymmetry": 0.38, "Vzz_axis": "along ⟨100⟩", "isotope": "209Bi", "quadrupole_coupling_size_MHz": 317, "highest_NQR_line_MHz": 52.2}}}, "ground_state": {"method": "r²SCAN+rVV10", "program": "dft", "energy_above_hull_meV_per_atom": 21, "magnetic_order": "none"}, "notes_on_the_results": {"notes": ["The gradients are for atoms at rest. Vzz is the tensor's principal value of largest size. A coupling is the size of eQVzz/h, for the isotope's tabulated quadrupole moment Q (Stone, IAEA, INDC(NDS)-0833, 2021, and for Bi arXiv:2503.19488).", "By Löwdin's projections in the DFT code, Bi's p orbital along the axis of Vzz holds 1.13 electrons, and the two across it 1.04 each on average. These counts move charge from anions to cations, so they compare only between sites with like neighbours, and to about 0.03 electron. In our tests an imbalance of under 0.2 electron followed the gradient poorly.", "The gradient at Ir is less sure than the known error says.", "At Ir, a coarser mesh of k-points may change the gradient by up to a quarter, or by 0.04 × 10²¹ V/m² where it is small."]}, "run_times": {"this_property": ["r²SCAN+rVV10 single point with electric field gradients (17 atoms, 8×8×8 k-mesh): 4.5 min on 4 vCPUs (Intel Xeon).", "r²SCAN+rVV10 single point with electric field gradients on a coarser k-mesh as a check (17 atoms, 6×6×6 k-mesh): 33 s on 4 vCPUs (Intel Xeon).", "r²SCAN+rVV10 single point (17 atoms, 6×6×6 k-mesh): 19 s on 16 vCPUs (Intel Xeon).", "Together these used 25 vCPU-minutes."]}}